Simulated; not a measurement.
{"formula": "Ca2ScOsO6", "space_group": "P2_1/c", "property": "a calculation that gave no result", "of": {"calculation": "magnetocrystalline anisotropy", "settings": {"functional": "r2SCAN", "self-consistent": false}}, "method": {"name": "magnetocrystalline anisotropy, for the crystal as relaxed in r²SCAN", "program": "dft"}, "notes": ["The remaining notes are on the crystal's structure and ground state.", "With spin–orbit coupling a gap in r²SCAN is usually too narrow, so it needn't be nearer the real one than the gap without.", "The magnetic orders were compared without spin–orbit coupling, which is strong on Os, and can change which is lowest.", "r²SCAN can choose the wrong magnetic order, or give one to a crystal that really has none."], "caution": "The crystal's structure or ground state is in some doubt; see the notes after the results.", "structure": {"cell": {"a": 5.449, "b": 5.615, "c": 9.495, "beta": 124.85}, "sites": [["Ca", "4e", 0.2627, 0.0529, 0.7497], ["Sc", "2a", 0, 0, 0], ["Os", "2d", 0.5, 0, 0.5], ["O", "4e", 0.1652, 0.0299, 0.2581], ["O", "4e", 0.2573, 0.6963, 0.0476], ["O", "4e", 0.3579, 0.2118, 0.0501]], "relaxed_in": "r²SCAN", "starting_structure": "a calculated one from the Materials Project"}, "ground_state": {"method": "r²SCAN", "program": "dft", "energy_above_hull_meV_per_atom": 0, "magnetic_order": "antiferromagnetic"}, "notes_on_the_results": {"notes": ["The anisotropy is not settled, since second variation couldn't be solved, and self-consistent runs alone aren't made for an order of so low a symmetry. The finest k-mesh has 64 points, with a smearing of 0.05 eV.", "The remaining notes are on the crystal's structure and ground state.", "Without a U, the gap in r²SCAN of a compound with moments on an open d shell can be several times too narrow."]}, "run_times": {"this_calculation": ["r²SCAN single point with force-theorem magnetic anisotropy, stopped by an error (20 atoms, 64 k-points, spin-polarised): 48 s on 16 vCPUs (AMD EPYC).", "r²SCAN single point (20 atoms, 64 k-points, spin-polarised): 29 s on 16 vCPUs (AMD EPYC).", "pymatgen, Ewald sums of magnetic dipoles: 1 s on 4 vCPUs (Intel Xeon).", "Together these used 21 vCPU-minutes."]}}